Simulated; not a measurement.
{"formula": "ScPd8Sb2", "space_group": "C2/m", "property": "relaxed structure and formation energy", "method": {"name": "r²SCAN", "program": "dft", "known_error": "On alloys and other crystals with few anions or none in our tests, it missed measured formation enthalpies by 0.05 eV per atom and volumes by 1.5% on average. Its competing phases and elements may have used any of our builds. Put on one zero, their energies agreed within 0.13 meV per atom in nine of ten, but about one magnetic run in fifty ended in another state."}, "notes": ["A learned potential took the relaxation's first steps, and DFT finished it. No distortion of lower symmetry was looked for, except any that an order of spins or orbitals brings, so the crystal may be unstable against one.", "The values with spin–orbit coupling rest on a further run, with no atom moved. All the others leave it out.", "The hull is built from a list of measured and predicted phases of these elements, in the same method. Most of those were relaxed by a learned potential and then loosely by DFT, which in a few left the potential's cell as it was.", "In our tests the cohesive energies of 22 transition metals missed by 0.4 eV per atom on average, and a compound carries its elements' errors in proportion.", "The states at the Fermi level are averaged over about 0.1 eV.", "A label such as Pd1 counts that element's sites, in the structure's order.", "The formation energy is relative to hcp Sc (ferromagnetic in r²SCAN, unlike the real metal; the moments lower that metal by about 40 meV per Sc atom), fcc Pd (ferromagnetic in r²SCAN, unlike the real metal; the moments lower that metal by about 10 meV per Pd atom) and rhombohedral Sb.", "Our list of phases has no other structure of this formula, so none was compared."], "values": {"formation_energy_eV_per_atom": -0.559, "energy_above_hull_meV_per_atom": 51, "cohesive_energy_eV_per_atom": 4.37, "band_gap_eV": 0.0, "states_at_fermi_level_per_eV_per_atom": 0.36, "unenhanced_sommerfeld_coefficient_mJ_per_K2_per_mol_of_atoms": 0.85, "density_g_per_cm3": 10.33, "volume_Å3_per_atom": 16.66, "magnetic_order": "none", "formation_energy_with_spin_orbit_eV_per_atom": -0.552, "band_gap_with_spin_orbit_eV": 0.0, "states_at_fermi_level_with_spin_orbit_per_eV_per_atom": 0.37, "dimensions_of_bonding": 3, "is_polar": false, "nearest_neighbours_Å": {"Pd–Sb": 2.62, "Sc–Pd": 2.77}, "neighbours": {"Sc": "12 Pd at 2.77 to 2.96 Å [cuboctahedron]", "Pd1": "2 Sb at 2.64 Å, 8 Pd at 2.73 to 3.09 Å and 1 Sc at 2.77 Å", "Pd2": "3 Sb (1 at 2.62 and 2 at 2.77 Å), 1 Sc at 2.79 Å and 8 Pd at 2.83 to 3.10 Å [cuboctahedron]", "Pd3": "3 Sb (1 at 2.74 and 2 at 2.93 Å), 7 Pd at 2.84 to 3.10 Å and 2 Sc at 2.96 Å [distorted cuboctahedron]", "Pd4": "1 Sb at 2.64 Å, 9 Pd at 2.73 to 3.09 Å and 2 Sc at 2.80 Å", "Sb": "9 Pd at 2.62 to 2.93 Å"}, "shortest_distances_of_other_pairs_Å": {"Sb–Sb": 3.72}, "lowest_mixture_of_other_formulas": [{"formula": "ScPd5Sb", "space_group": "P4/mmm", "share_of_atoms": 0.534, "formation_energy_eV_per_atom": -0.713, "structure_is_from": "OQMD"}, {"formula": "Pd20Sb7", "space_group": "R-3", "share_of_atoms": 0.393, "formation_energy_eV_per_atom": -0.439, "structure_is_from": "the Materials Project"}, {"formula": "Sc4Pd15Sb", "space_group": "P4/mmm", "share_of_atoms": 0.073, "formation_energy_eV_per_atom": -0.776, "structure_is_by_analogy": true}], "energy_above_that_mixture_meV_per_atom": 51}, "structure": {"cell": {"a": 14.812, "b": 4.081, "c": 6.542, "beta": 112.03}, "sites": [["Sc", "2a", 0, 0, 0], ["Pd", "4i", 0.0891, 0, 0.4554], ["Pd", "4i", 0.1746, 0, 0.929], ["Pd", "4i", 0.3504, 0, 0.7814], ["Pd", "4i", 0.4646, 0, 0.2542], ["Sb", "4i", 0.3026, 0, 0.3338]], "relaxed_in": "r²SCAN", "before_relaxation": {"source": "a calculated one from the Alexandria database", "space_group": "C2/m", "cell": {"a": 14.852, "b": 4.12, "c": 6.584, "beta": 111.59}, "sites": [["Sc", "2a", 0, 0, 0], ["Pd", "4i", 0.0895, 0, 0.4555], ["Pd", "4i", 0.1752, 0, 0.9284], ["Pd", "4i", 0.3501, 0, 0.7827], ["Pd", "4i", 0.4639, 0, 0.2547], ["Sb", "4i", 0.3008, 0, 0.335]]}}, "notes_on_the_results": {"notes": ["No lower state came from starting with parallel spins."]}, "run_times": {"relaxation_and_ground_state": ["The learned potential PET-MAD, first guess at the structure, which DFT may not use (11 atoms): 10 s on 4 vCPUs (AMD EPYC).", "r²SCAN single point, 2 runs (11 atoms): 13 s (200 k-points, light settings) and 15 s (60 k-points, spin-polarised) on 4 vCPUs (Intel Xeon).", "r²SCAN single point, 3 runs (11 atoms): from 4 s (200 k-points, spin-polarised, light settings) to 8 s (512 k-points) on 16 vCPUs (AMD EPYC), summing to 17 s.", "r²SCAN relaxation (11 atoms, 243 k-points, 6 steps): 19 s on 16 vCPUs (Intel Xeon).", "r²SCAN single point with band energies (11 atoms, 240 k-points, bands at 366 k-points): 13 s on 16 vCPUs (Intel Xeon).", "r²SCAN single point with density of states (11 atoms, 135 k-points, 1,080-point k-mesh for the density of states): 10 s on 16 vCPUs (AMD EPYC).", "r²SCAN+SOC single point with density of states (11 atoms, 135 k-points, 1,080-point k-mesh for the density of states): 78 s on 16 vCPUs (Intel Xeon).", "Together these used 39 vCPU-minutes."]}}